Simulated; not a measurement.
{"molecule": "Ti(NMe2)3(SMe)", "what": "The cross section and rate for the ionisation of tris(dimethylamido)(methanethiolato)titanium by electrons, with its polarisability, in the gas", "formula": "C7H21N3STi", "ligands": {"NMe2": "dimethylamido", "SMe": "methanethiolato"}, "about": "Each species is calculated as one molecule in vacuum, in its lowest form found. Molecules are chosen to fill series, and some have never been made.", "series": ["The ions of M(NMe2)3(SMe), in the gas", "The ions of Ti(SMe)X3, in the gas", "The ions of Ti(NMe2)3X, in the gas", "The ions of Ti(NMe2)₄₋ₙ(SMe)ₙ, in the gas"], "method": {"structure": "The lowest form found of the neutral, a singlet, from starts that the learned potential OrbMol-v2 proposed. It was relaxed in ωB97X-D3(BJ), in PySCF.", "cross_section": "The binary-encounter-Bethe (BEB) model of Kim and Rudd (Phys. Rev. A 50, 3954), a formula with no fitted constant, on the binding and kinetic energies of Hartree–Fock orbitals from PySCF 2.15.1. Those are in def2-TZVP. The level with the largest share (96%) of the orbital that ωB97X-D3(BJ)'s ion lacks is moved to ωB97M-V's vertical ionisation energy, as is any that lies above that, and the others keep Hartree–Fock's energies, which are often too deep. The rates depend strongly on those levels, so they're rougher than the peak. It's the total over all the ions that a collision gives, but leaves out excitation followed by autoionisation. Orbitals of like energies are listed together. Atoms beyond Ne have that basis uncontracted, and SBKJC core potentials, after Huo and Kim (Chem. Phys. Lett. 319, 576). Ionisation from those cores is left out.", "on_G₀W₀'s_levels": "The same sum, on ωB97X-D3(BJ)'s orbitals in that basis, with their binding energies from PySCF's G₀W₀ (density-fitted, by analytic continuation), and with no level moved. Each estimates a band of the photoelectron spectrum, without spin–orbit coupling, though beyond about 20 eV a real band often breaks up into satellites. Levels that DFT puts deeper than 40 eV only keep DFT's energies, and are marked so. A level's make-up is Löwdin's, in the free atoms' orbitals.", "dipole_and_polarisability": "ωB97M-V without its VV10 term, in PySCF, with all electrons in x2c-TZVPPall and diffuse functions. The polarisability is the electronic part alone, from the dipole in small static fields."}, "checks_against_measurements": ["On 1 measured peak cross section of a transition metal's compound, BEB on Hartree–Fock's levels is off by 0.30 Å² (2.0%), but that is too few to judge. BEB on G₀W₀'s levels is off by 9.7%.", "The rates, and the cross sections away from the peak, aren't checked.", "On 23 measured first photoelectron bands of transition metals' compounds (mostly closed shells), G₀W₀ is off by a mean of 0.25 eV (2.6%) and at most 0.7 eV, which passes the limit of 5% that was set beforehand. Their deeper levels aren't checked.", "On 16 measured polarisabilities (of hydrides, halides, three metallocenes and OsO4), ωB97M-V is off by a mean of 0.31 Å³ (3.6%), which passes the limit of 6% that was set beforehand, as do its trends. It had no case like this one, so this counts as unchecked."], "vertical_ionisation_energy_eV": {"ωB97M-V": 7.76, "PBE0-D3(BJ)": 7.38, "r²SCAN-D4": 7.14, "B2GP-PLYP-D3(BJ)": 7.58}, "Hartree–Fock_orbitals_[binding_eV,kinetic_eV,electrons]": [[8.7, 25.2, 2, "moved to the ionisation energy"], [9.5, 38.1, 2], [9.6, 42.1, 2], [9.8, 37.3, 2], [10.1, 29.5, 2], [12.5, 41.7, 2], [12.6, 35.9, 2], [12.8, 46.5, 2], [12.9, 37.0, 2], [14.0, 33.4, 6], [14.7, 27.5, 6], [15.5, 25.6, 4], [16.3, 33.7, 6], [16.8, 29.5, 4], [17.0, 27.7, 6], [17.5, 28.3, 2], [22.1, 23.2, 2], [22.5, 40.1, 6], [25.9, 36.9, 6], [27.2, 25.2, 2], [32.1, 47.7, 6], [51.7, 66.0, 6], [82.1, 37.6, 2], [306.1, 436.0, 14], [422.6, 601.9, 6]], "BEB_cross_section_Å²": {"8 eV": 0.0651, "10 eV": 0.779, "12 eV": 2.35, "15 eV": 5.24, "20 eV": 12.1, "30 eV": 22.5, "50 eV": 31.2, "70 eV": 33.1, "100 eV": 32.2, "200 eV": 25.6, "500 eV": 15.0, "1000 eV": 9.09}, "its_peak": {"eV": 74, "Å²": 33.1}, "BEB_rate_coefficient_for_Maxwellian_electrons_m³_per_s": {"kT = 2 eV": {"value": 1.2e-15, "with_the_methods'_highest_and_lowest_ionisation_energies": [1.2e-15, 1.6e-15]}, "kT = 3 eV": {"value": 8.2e-15, "with_the_methods'_highest_and_lowest_ionisation_energies": [8.2e-15, 9.3e-15]}, "kT = 5 eV": {"value": 4.7e-14, "with_the_methods'_highest_and_lowest_ionisation_energies": [4.7e-14, 5e-14]}, "kT = 10 eV": {"value": 2.3e-13, "with_the_methods'_highest_and_lowest_ionisation_energies": [2.3e-13, 2.4e-13]}}, "on_G₀W₀'s_levels": {"G₀W₀_levels_[binding_eV,kinetic_eV,electrons,make-up]": [[7.9, 28.1, 2, "65% S 3p, 21% N 2p"], [8.4, 39.1, 2, "60% N 2p"], [8.5, 45.5, 2, "59% N 2p"], [8.7, 39.1, 2, "42% N 2p, 22% S 3p"], [9.0, 33.2, 2, "59% S 3p"], [11.1, 44.4, 2, "45% N 2p, 22% C 2p"], [11.2, 49.9, 4, "39% N 2p, 20% C 2p"], [11.8, 29.0, 2, "40% S 3p, 32% C 2p"], [13.0, 33.7, 6, "53% C 2p, 33% H 1s"], [13.8, 28.2, 6, "59% C 2p, 38% H 1s"], [14.3, 26.0, 4, "56% C 2p, 33% H 1s"], [15.0, 34.2, 6, "49% C 2p, 26% N 2p"], [15.3, 31.4, 4, "48% C 2p, 23% H 1s"], [15.6, 27.6, 6, "51% C 2p, 24% H 1s"], [15.9, 28.2, 2, "47% C 2p, 22% H 1s"], [19.0, 25.4, 2, "40% S 3s"], [19.8, 40.8, 6, "32% H 1s, 22% C 2s"], [22.8, 38.1, 6, "47% C 2s, 31% H 1s"], [23.2, 25.4, 2, "38% C 2s, 29% S 3s"], [27.1, 48.3, 6, "42% N 2s, 27% C 2s"], [43.9, 64.8, 6, "97% Ti 3p", "DFT's"], [69.1, 36.9, 2, "96% Ti 3s", "DFT's"], [280.1, 435.5, 14, "99% C 1s", "DFT's"], [391.6, 601.4, 6, "100% N 1s", "DFT's"]], "BEB_cross_section_Å²": {"8 eV": 0.0253, "10 eV": 1.45, "12 eV": 3.46, "15 eV": 7.43, "20 eV": 15.9, "30 eV": 27.7, "50 eV": 36.9, "70 eV": 38.5, "100 eV": 37.1, "200 eV": 29.1, "500 eV": 16.9, "1000 eV": 10.2}, "its_peak": {"eV": 70, "Å²": 38.5}, "BEB_rate_coefficient_for_Maxwellian_electrons_m³_per_s": {"kT = 2 eV": 1.8e-15, "kT = 3 eV": 1.1e-14, "kT = 5 eV": 6.2e-14, "kT = 10 eV": 2.9e-13}, "agreement": "Its first level, at 7.89 eV, is 2% above ωB97M-V's vertical ionisation energy. Its peak is 16% above that on Hartree–Fock's levels, and its rate at kT = 3 eV is 41% above theirs."}, "in_ωB97M-V": {"dipole_moment_D": 2.54, "mean_polarisability_Å³": 27.3}, "atoms_in_ωB97X-D3(BJ)_Å": "Ti 0.000 0.000 0.000; C 1.011 0.885 2.413; N 1.292 0.912 0.988; C 2.429 1.720 0.615; H 0.806 1.898 2.805; H 1.853 0.453 2.987; H 0.116 0.271 2.617; H 2.568 1.694 -0.475; H 3.359 1.346 1.087; H 2.296 2.774 0.926; C 0.833 -2.556 1.387; N 0.003 -1.820 0.461; C -1.088 -2.599 -0.094; H 1.639 -1.912 1.767; H 1.301 -3.432 0.898; H 0.250 -2.930 2.251; H -1.781 -2.956 0.691; H -1.677 -1.990 -0.801; H -0.714 -3.480 -0.650; C 0.308 1.476 -2.393; N 0.353 0.135 -1.838; C 0.629 -0.892 -2.818; H -0.478 1.569 -3.167; H 0.080 2.212 -1.604; H 1.274 1.757 -2.857; H -0.144 -0.913 -3.612; H 0.657 -1.878 -2.335; H 1.605 -0.725 -3.312; C -3.104 0.442 -0.866; S -2.027 1.073 0.455; H -3.570 -0.511 -0.575; H -2.548 0.299 -1.804; H -3.904 1.174 -1.047", "run_times": ["ωB97X-D3(BJ) relaxations of a neutral species, with its vibrations, and its single points in four functionals and with spin–orbit coupling, and its ions at that structure, its Hartree–Fock orbitals and its dipole in small fields, in PySCF (33 atoms): 3,036 s on 16 vCPUs (Intel Xeon).", "ωB97X-D3(BJ) single points of a neutral and its cation, with the neutral's Hartree–Fock orbitals and G0W0 levels, in PySCF (33 atoms): 450 s on 16 vCPUs (AMD EPYC)."]}